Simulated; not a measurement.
{"formula": "AgVWO6", "space_group": "P-31c", "property": "spin–orbit splittings at the band edges", "method": {"name": "r²SCAN with spin–orbit coupling", "program": "dft", "known_error": "In our tests on 11 semiconductors with no atom heavier than tellurium, r²SCAN's split-off energies were typically 5% under the measured ones (in Carrier and Wei, arXiv:cond-mat/0403409), while its gaps are usually too narrow, and its spin splittings have had only one test against measurement (Sakano et al., arXiv:1205.3005)."}, "notes": ["The bands, and so the gap, were made self-consistent with spin–orbit coupling, with no atom moved.", "The crystal has an inversion, which with time reversal keeps every level twofold, so no band's spins are split.", "Coordinates of k are in the reciprocal axes of the conventional cell.", "The remaining notes are on the crystal's structure and ground state.", "r²SCAN puts Cu's and Ag's filled d levels too high, so such a compound's gap is typically 0.8 to 1.5 eV too narrow, and can close."], "structure": {"cell": {"a": 5.041, "c": 9.904}, "sites": [["Ag", "2b", 0, 0, 0], ["V", "2c", "1/3", "2/3", 0.25], ["W", "2d", "2/3", "1/3", 0.25], ["O", "12i", 0.0057, 0.3834, 0.1431]], "relaxed_in": "r²SCAN", "starting_structure": "a calculated one from the Alexandria database"}, "values": {"r²SCAN_gap_without_the_coupling_eV": 0.68, "r²SCAN_gap_with_the_coupling_eV": 0.65, "valence_top_at": "M", "conduction_bottom_at": "near k = (0.33, 0.33, 0.46)", "valence_spin_splitting_meV": 0, "valence_spin_splitting_coefficient_α_eV_Å": 0, "conduction_spin_splitting_meV": 0, "conduction_spin_splitting_coefficient_α_eV_Å": 0}, "ground_state": {"method": "r²SCAN", "program": "dft", "energy_above_hull_meV_per_atom": 94, "magnetic_order": "none"}, "notes_on_the_results": {"notes": ["Without the coupling, neither edge is a threefold level that lies clear of the other bands, so no split-off energy is given."]}, "run_times": {"this_property": ["r²SCAN+SOC single point with band energies (18 atoms, 75 k-points, with a search for the band edges over many further k-points): 17 s on 16 vCPUs (AMD EPYC)."]}}